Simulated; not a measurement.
{"formula": "CsGd2CuS4", "space_group": "Cmcm", "property": "electric field gradients and quadrupole couplings", "method": {"name": "r²SCAN+rVV10", "program": "dft", "known_error": "In our tests on 74 crystals, none a known magnet or with a U, 83 quadrupole couplings lay typically 10% from the measured ones, but small ones can be far off, and in four salts with nearly degenerate d orbitals Fe's Mössbauer splittings were mostly 1.6 to 3 times too large."}, "notes": ["The gradients are for atoms at rest. Vzz is the tensor's principal value of largest size. A coupling is the size of eQVzz/h, for the isotope's tabulated quadrupole moment Q (Stone, IAEA, INDC(NDS)-0833, 2021). A site's number counts its element's sites in the structure's order.", "Spin–orbit coupling is left out, which can move the gradients at and beside Gd. In our tests it moved some heavy elements' by next to nothing, and Bi's in Bi₂Se₃ by over half.", "The gradient at Gd is less sure than the known error says: in our tests on three metals, Gd's was 0.4 to 1.6 times the measured one.", "The gradients are those of the magnetic state, whose order, uneven filling of the orbitals or slight distortion can give a site a gradient or an asymmetry that the structure's symmetry forbids. Where it makes a site's atoms differ, the largest is given. An NQR line leaves out the hyperfine field of that order, which would split it.", "The remaining notes are on the crystal's structure and ground state.", "The gap in r²SCAN+rVV10 is typically 20 to 30% too narrow, by our tests.", "r²SCAN+rVV10 can choose the wrong magnetic order, or give one to a crystal that really has none."], "caution": "Some of these results are doubtful; see the notes after them.", "structure": {"cell": {"a": 4.013, "b": 14.076, "c": 13.833}, "sites": [["Cs", "4c", 0, 0.1043, 0.25], ["Gd", "8f", 0, 0.3658, 0.0603], ["Cu", "4c", 0, 0.8308, 0.25], ["S", "4a", 0, 0, 0], ["S", "4c", 0, 0.4163, 0.25], ["S", "8f", 0, 0.2572, 0.6077]], "relaxed_in": "r²SCAN+rVV10", "starting_structure": "a calculated one, made by putting other elements into a structure from the Materials Project or the Crystallography Open Database and relaxing it with the learned potential PET-OMat"}, "values": {"sites": {"Cs": {"Vzz_1e21_V_per_m2": -5.38, "asymmetry": 0.72, "isotope": "133Cs", "quadrupole_coupling_size_MHz": 0.447, "highest_NQR_line_MHz": 0.09}, "Gd": {"Vzz_1e21_V_per_m2": 2.58, "asymmetry": 0.02, "isotope": "155Gd", "quadrupole_coupling_size_MHz": 79.2, "highest_NQR_line_MHz": 39.6}, "Cu": {"Vzz_1e21_V_per_m2": -2.92, "asymmetry": 0.38, "Vzz_axis": "along a", "isotope": "63Cu", "quadrupole_coupling_size_MHz": 15.5, "highest_NQR_line_MHz": 7.94}, "S1": {"Vzz_1e21_V_per_m2": -1.87, "asymmetry": 0.8, "isotope": "33S", "quadrupole_coupling_size_MHz": 3.14, "highest_NQR_line_MHz": 1.73}, "S2": {"Vzz_1e21_V_per_m2": 5.33, "asymmetry": 0.15, "isotope": "33S", "quadrupole_coupling_size_MHz": 8.95, "highest_NQR_line_MHz": 4.49}, "S3": {"Vzz_1e21_V_per_m2": 3.46, "asymmetry": 0.36, "isotope": "33S", "quadrupole_coupling_size_MHz": 5.81, "highest_NQR_line_MHz": 2.97}}}, "ground_state": {"method": "r²SCAN+rVV10", "program": "dft", "energy_above_hull_meV_per_atom": 0, "magnetic_order": "antiferromagnetic"}, "notes_on_the_results": {"notes": ["By Löwdin's projections, Cu's d orbitals hold 9.76 electrons, and dxy + dx²−y² − (dxz + dyz)/2 − dz² is −0.02, with z along the axis of Vzz. These counts move charge from anions to cations, so they compare only between sites with like neighbours, and to about 0.03 electron. A positive imbalance makes Vzz more positive, but uneven p orbitals, which aren't counted, often outweigh it.", "Where the asymmetry is near 1, Vzz's sign and axis say little."]}, "run_times": {"this_property": ["r²SCAN+rVV10 single point with electric field gradients (16 atoms, 96 k-points, spin-polarised): 78 s on 16 vCPUs (Intel Xeon).", "r²SCAN+rVV10 single point (16 atoms, 96 k-points, spin-polarised): 40 s on 16 vCPUs (AMD EPYC).", "Together these used 31 vCPU-minutes."]}}